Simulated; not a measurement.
{"material": "GaN with Mg on 4.17% of the cation sites and Hf on 4.17% of the cation sites, stress-free", "series": ["Wurtzites with 2 Mg on cation sites and 2 Hf on cation sites, in a cell of 48 formula units, stress-free: the host changes", "GaN with 2 Mg on cation sites and 2 X on cation sites, in a cell of 48 formula units, stress-free: the element X changes", "GaN with 2 X on cation sites and 2 Hf on cation sites, in a cell of 48 formula units, stress-free: the element X changes", "GaN with n Mg on cation sites and n Hf on cation sites, in a cell of 48 formula units, stress-free: the number n changes"], "method": "Plane-wave PAW DFT in our DFT code, with static nuclei, in a neutral periodic cell of 48 formula units, Ga44Mg2Hf2N48. Structures were searched with the learned potential PET-MAD, which also proposed the steps, and relaxed on r²SCAN+rVV10's forces at the k-point (¼, ¼, ¼). Values in r²SCAN, PBEsol and LDA are each relaxed again in that functional, on its own lattice, and HSE06's are single points on the r²SCAN+rVV10 structures. Energies, gaps and charges are taken on four k-points that include Γ, after a search for lower electronic states, which also tries spin in the main method, and in the others if the gap is narrow. A gap is between the last filled and the first empty level there, a defect's included. The smooth cutoff is centred at 570 eV, or 510 eV in HSE06. The cell's size and c/a are free, and it keeps its hexagonal or cubic shape. The cations are in one fixed quasi-random arrangement. Coordinations are Hoppe's effective ones, with their weighted bond lengths. The layered structure is the wurtzite's own cell, relaxed with each column's mean buckling held at zero, so it needn't be a minimum. Rock salt and zinc blende have a quasi-random arrangement of their own. Two cells' levels are lined up by the mean electrostatic potential at their N atoms. There is no vibrational, surface or interface energy.", "known_errors": ["The checks against measurements give mean differences, for r²SCAN+rVV10 unless another method is named. Our marks were set beforehand. A value's is in brackets, and changes between compositions or stresses have to be within 50% of their size, with 80% going the right way.", "The lattice constant a, against AlScN and GaScN films: 0.8% off on 13 values (mark 1%); the changes are 31% off; 9 of 9 go the right way. This met our marks.", "The ratio c/a, against AlScN, AlBN, GaScN and ZnMgO films: 0.9% off on 20 values (mark 1.5%); the changes are 33% off; 12 of 12 go the right way. This met our marks.", "The HSE06 gap, against AlScN, AlBN, AlYN and ZnMgO films: 12% off on 13 values (mark 10%); the changes are 39% off; 7 of 8 go the right way. This missed our marks.", "The dopant's share past which rock salt is lower than wurtzite, against where it first appears in films: 33% off on 4 values (mark 25%). This missed our marks. It's 49% against 35 to 40% in AlScN, 37% against 58% in ZnMgO, and 19% against 30% in AlCrN.", "Other dopants weren't checked, nor the effects of vacancies or strain.", "VASP's r²SCAN+rVV10 differs by 1% on 7 energies (of 339 meV per formula unit on average).", "In undoped crystals, on 33 energies (of 350 meV per formula unit on average), the differences from the RPA are 3% for r²SCAN+rVV10, 5% for r²SCAN, 9% for PBEsol, 6% for LDA and 4% for HSE06.", "A doped cell's stress-free phases are searched twice, the second time harder. So a lower form may remain.", "Another quasi-random arrangement of the dopants changed 36 energies between phases by 5% on average, and 27 meV per formula unit at most."], "energy_over_the_wurtzite_phase_meV_per_formula_unit": {"layered hexagonal (held flat)": {"r²SCAN+rVV10": 416.8, "r²SCAN": 423.5, "PBEsol": 396.3, "LDA": 411.2, "HSE06": 418.0, "methods_agree_on_the_sign": "yes"}, "rock salt": {"r²SCAN+rVV10": 758.6, "r²SCAN": 814.2, "PBEsol": 728.1, "LDA": 742.7, "HSE06": 820.3, "methods_agree_on_the_sign": "yes"}, "zinc blende": {"r²SCAN+rVV10": 27.9, "r²SCAN": 28.2, "PBEsol": 25.0, "LDA": 24.5, "HSE06": 33.6, "methods_agree_on_the_sign": "yes"}}, "lowest_of_these": {"r²SCAN+rVV10": "wurtzite", "r²SCAN": "wurtzite", "PBEsol": "wurtzite", "LDA": "wurtzite", "HSE06": "wurtzite"}, "changes": {"from": "GaN, stress-free", "the layered hexagonal (held flat) phase's energy over the wurtzite phase's, in meV per formula unit": {"r²SCAN+rVV10": -73.4, "r²SCAN": -71.9, "PBEsol": -71.8, "LDA": -75.8, "HSE06": -71.7, "methods_agree_on_the_sign": "yes"}, "the rock salt phase's energy over the wurtzite phase's, in meV per formula unit": {"r²SCAN+rVV10": -132.7, "r²SCAN": -132.9, "PBEsol": -132.4, "LDA": -137.9, "HSE06": -134.8, "methods_agree_on_the_sign": "yes"}, "the zinc blende phase's energy over the wurtzite phase's, in meV per formula unit": {"r²SCAN+rVV10": 14.2, "r²SCAN": 14.2, "PBEsol": 13.4, "LDA": 13.7, "HSE06": 14.7, "methods_agree_on_the_sign": "yes"}, "the wurtzite phase's gap, in eV": {"r²SCAN+rVV10": 0.01, "r²SCAN": 0.02, "PBEsol": 0.01, "LDA": 0.0, "HSE06": -0.01, "methods_agree_on_the_sign": "too close to tell"}, "the wurtzite phase's last filled and first empty levels, in eV": {"HSE06": [-0.08, -0.09]}}, "phases": {"wurtzite": {"search": "PET-MAD relaxed 51 starts, of which 51 kept this phase, and r²SCAN+rVV10 refined 2.", "r²SCAN+rVV10": {"a_A": 3.2, "c_A": 5.188, "c_over_a": 1.621, "mean_u": 0.3779, "least_and_most_buckling_of_a_column_A": [0.57, 0.66], "volume_per_cation_site_A3": 23.01, "by_element": {"Ga": {"coordination": 4.0, "bond_A": 1.947, "bader_charge_e": 1.66}, "Mg": {"coordination": 4.0, "bond_A": 2.044, "bader_charge_e": 1.7}, "Hf": {"coordination": 4.0, "bond_A": 2.036, "bader_charge_e": 2.34}, "N": {"coordination": 4.0, "bond_A": 1.954, "bader_charge_e": -1.69}}}, "r²SCAN": {"a_A": 3.208, "c_A": 5.199}, "PBEsol": {"a_A": 3.206, "c_A": 5.199}, "LDA": {"a_A": 3.176, "c_A": 5.153}, "gap_eV": {"r²SCAN+rVV10": 2.38, "r²SCAN": 2.38, "PBEsol": 1.9, "LDA": 2.13, "HSE06": 3.25}}, "layered hexagonal (held flat)": {"r²SCAN+rVV10": {"a_A": 3.33, "c_A": 4.678, "c_over_a": 1.405, "mean_u": 0.5, "least_and_most_buckling_of_a_column_A": [0.0, 0.0], "volume_per_cation_site_A3": 22.46, "by_element": {"Ga": {"coordination": 3.6, "bond_A": 1.946, "bader_charge_e": 1.7}, "Mg": {"coordination": 4.2, "bond_A": 2.079, "bader_charge_e": 1.71}, "Hf": {"coordination": 4.5, "bond_A": 2.078, "bader_charge_e": 2.38}, "N": {"coordination": 3.6, "bond_A": 1.955, "bader_charge_e": -1.73}}}, "r²SCAN": {"a_A": 3.331, "c_A": 4.718}, "PBEsol": {"a_A": 3.336, "c_A": 4.692}, "LDA": {"a_A": 3.307, "c_A": 4.642}, "gap_eV": {"r²SCAN+rVV10": 1.86, "r²SCAN": 1.83, "PBEsol": 1.37, "LDA": 1.63, "HSE06": 2.68}, "last_filled_and_first_empty_levels'_shifts_from_the_wurtzite_phase_eV": {"HSE06": [0.57, -0.01]}}, "rock salt": {"search": "PET-MAD relaxed 51 starts, of which 51 kept this phase, and r²SCAN+rVV10 refined 2.", "r²SCAN+rVV10": {"a_A": 4.234, "volume_per_cation_site_A3": 18.98, "by_element": {"Ga": {"coordination": 5.9, "bond_A": 2.109, "bader_charge_e": 1.75}, "Hf": {"coordination": 6.0, "bond_A": 2.168, "bader_charge_e": 2.46}, "Mg": {"coordination": 6.0, "bond_A": 2.189, "bader_charge_e": 1.72}, "N": {"coordination": 5.9, "bond_A": 2.114, "bader_charge_e": -1.78}}}, "r²SCAN": {"a_A": 4.243}, "PBEsol": {"a_A": 4.244}, "LDA": {"a_A": 4.206}, "gap_eV": {"r²SCAN+rVV10": 1.26, "r²SCAN": 1.23, "PBEsol": 0.65, "LDA": 0.69, "HSE06": 2.01}, "last_filled_and_first_empty_levels'_shifts_from_the_wurtzite_phase_eV": {"HSE06": [0.21, -1.03]}}, "zinc blende": {"search": "PET-MAD relaxed 51 starts, of which 51 kept this phase, and r²SCAN+rVV10 refined 2.", "r²SCAN+rVV10": {"a_A": 4.516, "volume_per_cation_site_A3": 23.03, "by_element": {"Ga": {"coordination": 4.0, "bond_A": 1.947, "bader_charge_e": 1.65}, "Hf": {"coordination": 4.0, "bond_A": 2.034, "bader_charge_e": 2.32}, "Mg": {"coordination": 4.0, "bond_A": 2.037, "bader_charge_e": 1.69}, "N": {"coordination": 4.0, "bond_A": 1.954, "bader_charge_e": -1.68}}}, "r²SCAN": {"a_A": 4.526}, "PBEsol": {"a_A": 4.525}, "LDA": {"a_A": 4.483}, "gap_eV": {"r²SCAN+rVV10": 1.93, "r²SCAN": 1.92, "PBEsol": 1.46, "LDA": 1.68, "HSE06": 2.82}, "last_filled_and_first_empty_levels'_shifts_from_the_wurtzite_phase_eV": {"HSE06": [0.24, -0.2]}}}, "r²SCAN+rVV10_structure_of_the_wurtzite_phase": {"cell_A": [[9.601, 0.0, 0.0], [0.0, 11.087, 0.0], [0.0, 0.0, 10.376]], "fractional_positions": {"Ga": "0.0004 0.0010 0.9996; 0.1669 0.2494 0.9988; 0.0009 0.1665 0.2502; 0.1627 0.4145 0.2465; 0.0004 0.9993 0.5003; 0.1654 0.2461 0.5008; 0.0000 0.1668 0.7496; 0.1650 0.4158 0.7523; 0.9992 0.4999 0.9993; 0.1656 0.7508 0.9992; 0.0041 0.6663 0.2516; 0.1652 0.9176 0.2512; 0.9950 0.4993 0.5025; 0.1624 0.7557 0.5014; 0.0004 0.6661 0.7497; 0.1673 0.9184 0.7511; 0.3326 0.0008 0.9996; 0.4997 0.2494 0.9996; 0.3319 0.1677 0.2513; 0.5013 0.4098 0.2472; 0.5014 0.2437 0.5017; 0.3347 0.1639 0.7494; 0.3344 0.4993 0.0021; 0.4974 0.7522 0.9948; 0.3288 0.6705 0.2474; 0.4985 0.9219 0.2515; 0.5014 0.7569 0.5042; 0.3312 0.6686 0.7513; 0.4984 0.9192 0.7503; 0.6670 0.0005 0.9995; 0.8334 0.2488 0.9991; 0.6675 0.1654 0.2502; 0.8366 0.4117 0.2508; 0.6678 0.9990 0.5004; 0.8334 0.2479 0.5009; 0.6654 0.1655 0.7489; 0.8333 0.4162 0.7502; 0.6659 0.4961 0.9960; 0.8367 0.7522 0.9957; 0.8363 0.9218 0.2514; 0.6727 0.4975 0.5060; 0.8360 0.7523 0.5037; 0.6683 0.6664 0.7507; 0.8342 0.9183 0.7500", "Mg": "0.3328 0.0013 0.4990; 0.5009 0.4143 0.7520", "Hf": "0.3325 0.4998 0.4947; 0.6669 0.6676 0.2466", "N": "0.0006 0.0019 0.1874; 0.1655 0.2501 0.1868; 0.9989 0.1655 0.4384; 0.1560 0.4136 0.4355; 0.0001 0.0007 0.6890; 0.1667 0.2503 0.6894; 0.0000 0.1669 0.9380; 0.1665 0.4173 0.9409; 0.9985 0.5008 0.1881; 0.1651 0.7506 0.1873; 0.9989 0.6649 0.4398; 0.1583 0.9146 0.4355; 0.0000 0.4995 0.6899; 0.1651 0.7513 0.6895; 0.0003 0.6660 0.9381; 0.1655 0.9164 0.9405; 0.3316 0.0010 0.1890; 0.5006 0.2460 0.1883; 0.3323 0.1761 0.4353; 0.5107 0.4131 0.4370; 0.3320 0.9983 0.6959; 0.5002 0.2419 0.6864; 0.3328 0.1671 0.9395; 0.4985 0.4162 0.9485; 0.3332 0.5004 0.1958; 0.4924 0.7544 0.1847; 0.3333 0.6762 0.4366; 0.5086 0.9149 0.4357; 0.3253 0.5042 0.6878; 0.5003 0.7500 0.6916; 0.3319 0.6663 0.9398; 0.5005 0.9178 0.9396; 0.6679 0.9993 0.1877; 0.8342 0.2481 0.1880; 0.6691 0.1648 0.4377; 0.8339 0.4145 0.4382; 0.6680 0.9982 0.6890; 0.8333 0.2496 0.6889; 0.6669 0.1663 0.9384; 0.8341 0.4156 0.9390; 0.6689 0.4927 0.1876; 0.8419 0.7547 0.1863; 0.6675 0.6659 0.4432; 0.8340 0.9162 0.4389; 0.6741 0.5036 0.6895; 0.8347 0.7515 0.6908; 0.6672 0.6668 0.9433; 0.8339 0.9178 0.9384"}}, "run_times": ["one phase's search with PET-MAD, and its r²SCAN+rVV10 relaxations in our DFT code, 6 runs (96 atoms): 89 to 354 s each on 8 vCPUs (AMD EPYC, Intel Xeon).", "one route's r²SCAN+rVV10 relaxations and elastic bands in our DFT code, with starts and steps from PET-MAD (96 atoms): 1,705 s on 8 vCPUs (Intel Xeon).", "r²SCAN+rVV10 single points in our DFT code, with a search for lower electronic states and Bader charges (96 atoms): 2,911 s on 8 vCPUs (Intel Xeon).", "the phases, bands and saddle relaxed again in r²SCAN, in our DFT code, with steps from PET-MAD (96 atoms): 959 s on 8 vCPUs (AMD EPYC).", "r²SCAN single points in our DFT code, with a search for lower electronic states (96 atoms): 490 s on 8 vCPUs (Intel Xeon).", "the phases, bands and saddle relaxed again in PBEsol, in our DFT code, with steps from PET-MAD (96 atoms): 297 s on 8 vCPUs (AMD EPYC).", "PBEsol single points in our DFT code, with a search for lower electronic states (96 atoms): 218 s on 8 vCPUs (Intel Xeon).", "the phases, bands and saddle relaxed again in LDA, in our DFT code, with steps from PET-MAD (96 atoms): 1,107 s on 8 vCPUs (Intel Xeon).", "LDA single points in our DFT code, with a search for lower electronic states (96 atoms): 250 s on 8 vCPUs (Intel Xeon).", "HSE06 single points in our DFT code, with a search for lower electronic states (96 atoms): 1,896 s on 16 vCPUs (AMD EPYC)."]}